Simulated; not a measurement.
{"formula": "Sr3ZnPdO6", "space_group": "R-3c", "property": "point defect", "of": {"defect": "O vacancy"}, "method": {"name": "r²SCAN supercell at one k-point, searched from several starting structures in PBEsol, corrected for its size, and set against HSE06's band edges", "program": "VASP 6.6.1, with our DFT code for the band edges and the permittivity, our DFT code for the search for higher spins, and pydefect 0.10.1 for the correction", "known_error": "Seven anion vacancies' levels were 0.6 eV from measured ones on average; formation energies were 0.5 eV off for Schottky and Frenkel pairs, nearly all in halides, and a like calculation of neutral oxygen vacancies was 0.8 eV off."}, "notes": ["Charges from +2 to −2 were calculated, in a supercell of 66 atoms whose images lie 9.6 Å apart. There, at one mean-value k-point, away from Γ, VASP relaxed eleven defect structures with PBEsol, and then, with r²SCAN, the best at each charge that the defect held. A relaxation stops, often at its first step in the second functional, once it is predicted to gain under 4 meV more in the first or 8 meV in the second, and that gain is counted. One that runs out of steps may have up to 50 meV left. The size correction (after Kumagai and Oba) uses a static permittivity of 13.1 to 14.1 by axis.", "The remaining notes are on the crystal's structure and ground state.", "The gap of an oxide of Zn, Cd, In or tetravalent Sn in r²SCAN is often half the real one."], "caution": "Some of these results are doubtful; see the notes after them.", "values": {"host_band_gap_eV": 3.83, "stable_charges": null, "transition_levels": [{"charges": "+2/+1", "above_valence_band_eV": null, "below_conduction_band_eV": null}, {"charges": "+1/0", "above_valence_band_eV": 1.74, "below_conduction_band_eV": 2.08}, {"charges": "0/-1", "above_valence_band_eV": 2.94, "below_conduction_band_eV": 0.88}, {"charges": "-1/-2", "above_valence_band_eV": 3.15, "below_conduction_band_eV": 0.68}], "formation_energy_with_fermi_level_at_valence_band_top_eV": {"+2": null, "+1": -0.16, "0": 1.58, "-1": 4.52, "-2": 7.67}, "formation_energy_with_fermi_level_in_mid_gap_eV": 1.58, "growth_for_these_energies": {"favours_the_defect": "most", "chemical_potentials_from_elements_at_0_K_eV": {"O": -1.25}, "in_equilibrium_with": ["solid Sr₂PdO₃ from the Materials Project", "solid SrZnO₂ from the Materials Project"]}, "opposite_growth": {"chemical_potentials_from_elements_at_0_K_eV": {"O": -1.1}, "in_equilibrium_with": ["O₂ gas at 1000 K and 1 bar"], "adds_to_formation_energy_eV": 0.15}, "unpaired_electrons": {"+2": 0, "+1": 1, "0": 0, "-1": 1, "-2": 2}, "capture_of_a_carrier": {"charge_before": 1, "captures": "electron", "zero_phonon_line_eV": 2.08, "relaxation_energy_eV": 0.88, "mean_phonon_energy_meV": 46, "huang_rhys_factor": 19.2, "classical_barrier_to_nonradiative_capture_eV": 0.41, "emission_peak_if_radiative_eV": 1.2, "emission_width_at_300_K_eV": 0.56}}, "structure": {"cell": {"a": 9.607, "c": 11.12}, "sites": [["Sr", "18e", 0.3658, 0, 0.25], ["Zn", "6a", 0, 0, 0.25], ["Pd", "6b", 0, 0, 0], ["O", "36f", 0.0211, 0.1731, 0.3871]], "relaxed_in": "r²SCAN", "starting_structure": "a guess, made by putting other elements into another crystal's structure, and relaxing or resizing it with learned potentials"}, "ground_state": {"method": "r²SCAN", "program": "our DFT code", "energy_above_hull_meV_per_atom": 0, "magnetic_order": "none"}, "notes_on_the_results": {"notes": ["Aligned by the mean electrostatic potential, HSE06's valence-band top lies 0.95 eV below r²SCAN's, and its conduction-band bottom 0.44 eV above r²SCAN's, whose gap is 2.43 eV with the supercell's settings. Unless it is said below, a deep level stays put while those edges move, so its depth changes by that edge's shift.", "At a charge of +2, its nearest Pd (at first 2.01 Å away) moves by under 0.05 Å on average, and its nearest Zn (at first 2.19 Å away) moves about 0.25 Å outwards. At a charge of +1, with one unpaired electron and 84% of the atoms' spin on one Pd and one O, its nearest Pd (at first 2.01 Å away) moves about 0.1 Å inwards, and its nearest Zn (at first 2.19 Å away) moves about 0.2 Å outwards. At a charge of 0, its nearest Pd (at first 2.01 Å away) moves about 0.3 Å inwards, and its nearest Zn (at first 2.19 Å away) moves about 0.15 Å outwards. At a charge of −1, with one unpaired electron and 56% of the atoms' spin on one Pd, its nearest Pd (at first 2.01 Å away) moves about 0.25 Å inwards, and its nearest Zn (at first 2.19 Å away) moves about 0.2 Å outwards. At a charge of −2, with two unpaired electrons and 56% of the atoms' spin on two Pd, its nearest Pd (at first 2.01 Å away) moves about 0.25 Å inwards, and its nearest Zn (at first 2.19 Å away) moves about 0.2 Å outwards.", "Where a closed shell's last filled and first empty orbitals lay close in energy and were at least partly localised, our DFT code relaxed it in r²SCAN both without spin and as a triplet. For the charge of +2, where they lay 0.57 eV apart, the triplet lies 1.13 eV higher than the closed shell once the spread carriers have moved with the band edges (0.18 eV higher before). For the charge of −2, where they lay 0.03 eV apart, the triplet was then relaxed in VASP too, and there it lies 1.49 eV lower than the closed shell once the spread carriers have moved with the band edges (0.60 eV lower before), and so takes its place. No state with opposed spins and no net moment was sought.", "At a charge of +1 the defect can capture an electron from the conduction-band bottom, which frees 2.08 eV. The atoms then move, by 3.1 amu^½ Å in mass-weighted distance, and give 0.88 eV to phonons, so the emission peaks at 1.20 eV. Of that relaxation, 0.27 eV is the correction for the cell's size, mostly for the ions' polarisation beyond it. The motion and its forces are only those within the cell. By the forces that set off that motion, the phonons' mean energy is 46 meV, and so the Huang–Rhys factor is 19. That makes the band 0.47 eV wide at half its height in the cold, and 0.56 eV at 300 K. The two states' parabolas cross 0.41 eV up, which is the classical barrier to capture without light. Any error in HSE06's gap passes into these energies. Stiff modes rule the phonons' mean energy, so the Huang–Rhys factor is a lower bound. The electron is taken from its band's edge, though by this method it first traps itself in this crystal, by 0.93 eV, which would lower the zero-phonon line by as much. In our tests in GaN, this method's emission peaks were 0.15 to 0.9 eV too low.", "This method gives each carrier all of its band edge's move from r²SCAN to HSE06, or none of it, though a carrier may really take a part. Carriers that several atoms near the defect share are given none, which may leave the calculated state too low at a charge of +2. So the energy at a charge of +2 turns on that, and isn't settled. That leaves the list of stable charges and the level (+2/+1) unsettled.", "These numbers aren't settled, and are only for information. The charges that came out stable are +2, +1, 0, −1 and −2. With the Fermi level at the valence-band top, the formation energy came out at −0.90 eV at a charge of +2. Counted from the valence-band top, the runs put the level (+2/+1) at 0.73 eV.", "O₂ is taken as no richer than at 1000 K and 1 bar, and all else is at 0 K. With the Fermi level less than 0.16 eV above the valence-band top its energy is below zero, so it would form until it had pushed the Fermi level back.", "By this method, the last electron at a charge of −1 and −2 is bound hardly more deeply, if at all, than one that traps itself in the perfect crystal, which gains 0.93 eV with its self-interaction avoided. So it may belong or pass to the host, and those charges may not be stable. The charge −1 is stable by only 0.10 eV, which is within this method's error, so it may not be stable at all. Each charge's spin was chosen at a k-point that splits degenerate levels, and in PBEsol unless another came close there or a triplet was run as above, so a higher one may be the true one. In such a compound of Pd, HSE06's gap may be too wide as well as too narrow, and the levels' depths err with it. The edges' error also passes into the formation energies of charged states, and of those with a shallow or localised carrier."]}, "run_times": {"this_property": ["Our DFT code, r²SCAN single point (22 atoms, 32 k-points): 18 s on 4 vCPUs (Intel Xeon).", "Our DFT code, HSE06 single point with band energies (22 atoms, 32 k-points, bands at 1 k-point): 82 s on 16 vCPUs (Intel Xeon).", "Our DFT code, r²SCAN single point with band energies (22 atoms, 80 k-points, bands at 4 k-points): 24 s on 4 vCPUs (Intel Xeon).", "Our DFT code, r²SCAN DFPT Γ-point phonons, permittivity and Born charges with their ground state (22 atoms, 54 k-points, further k-points of its own for the field's response): 45 s on 16 vCPUs (AMD EPYC).", "pydefect, finite-size charge corrections, 17 runs: 2 to 4 s each on 4 vCPUs, summing to 43 s.", "Our DFT code, r²SCAN relaxation of a supercell's atoms, to compare its spins, 4 runs (65 atoms, 1 k-point): from 45 s (2 steps) to 3.1 min (spin-polarised, 4 steps) on 4 vCPUs (Intel Xeon), summing to 7.4 min.", "Its runs, timed or not, include those on the perfect crystal, and any on an element, but not those behind its hull of competing phases."]}}